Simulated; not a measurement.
{"formula": "Mg4Ni7Ge6", "space_group": "Im-3m", "property": "relaxed structure and formation energy", "method": {"name": "r²SCAN", "program": "dft", "known_error": "On alloys and other crystals with few anions or none in our tests, it missed measured formation enthalpies by 0.05 eV per atom and volumes by 1.5% on average. Its competing phases and elements may have used any of our builds. Put on one zero, their energies agreed within 0.13 meV per atom in nine of ten, but about one magnetic run in fifty ended in another state."}, "notes": ["A learned potential took the relaxation's first steps, and DFT finished it. No distortion of lower symmetry was looked for, except any that an order of spins or orbitals brings, so the crystal may be unstable against one.", "The hull is built from a list of measured and predicted phases of these elements, in the same method. Most of those were relaxed by a learned potential and then loosely by DFT, which in a few left the potential's cell as it was.", "In our tests the cohesive energies of 22 transition metals missed by 0.4 eV per atom on average, and a compound carries its elements' errors in proportion.", "The states at the Fermi level are averaged over about 0.1 eV.", "A label such as Ni1 counts that element's sites, in the structure's order.", "The formation energy is relative to hcp Mg, ferromagnetic fcc Ni and diamond Ge.", "Our list of phases has no other structure of this formula, so none was compared."], "structure": {"cell": {"a": 7.78}, "sites": [["Mg", "8c", 0.25, 0.25, 0.25], ["Ni", "2a", 0, 0, 0], ["Ni", "12d", 0.25, 0, 0.5], ["Ge", "12e", 0.3178, 0, 0]], "relaxed_in": "r²SCAN", "before_relaxation": {"source": "a guess, made by putting other elements into another crystal's structure, and relaxing or resizing it with learned potentials", "space_group": "Im-3m", "cell": {"a": 7.768}, "sites": [["Mg", "8c", 0.25, 0.25, 0.25], ["Ni", "2a", 0, 0, 0], ["Ni", "12d", 0.25, 0, 0.5], ["Ge", "12e", 0.3179, 0, 0]]}}, "values": {"formation_energy_eV_per_atom": -0.354, "energy_above_hull_meV_per_atom": 0, "cohesive_energy_eV_per_atom": 4.04, "band_gap_eV": 0.0, "states_at_fermi_level_per_eV_per_atom": 0.28, "unenhanced_sommerfeld_coefficient_mJ_per_K2_per_mol_of_atoms": 0.66, "density_g_per_cm3": 6.66, "volume_Å3_per_atom": 13.85, "magnetic_order": "none", "dimensions_of_bonding": 3, "is_polar": false, "nearest_neighbours_Å": {"Ni–Ge": 2.41, "Mg–Ni": 2.75}, "neighbours": {"Mg": "6 Ni at 2.75 Å and 6 Ge at 2.80 Å [distorted cuboctahedron]", "Ni1": "6 Ge at 2.47 Å [octahedron]", "Ni2": "4 Ge at 2.41 Å, 4 Mg at 2.75 Å and 4 Ni at 2.75 Å", "Ge": "5 Ni (4 at 2.41 and 1 at 2.47 Å), 4 Mg at 2.80 Å and 1 Ge at 2.84 Å"}, "shortest_distances_of_other_pairs_Å": {"Mg–Mg": 3.89}, "lowest_mixture_of_other_formulas": [{"formula": "MgNiGe", "space_group": "Pnma", "share_of_atoms": 0.588, "formation_energy_eV_per_atom": -0.363, "structure_is_from": "the Materials Project"}, {"formula": "NiGe", "space_group": "Pnma", "share_of_atoms": 0.222, "formation_energy_eV_per_atom": -0.263, "structure_is_from": "the Materials Project"}, {"formula": "Mg6Ni16Ge7", "space_group": "Fm-3m", "share_of_atoms": 0.19, "formation_energy_eV_per_atom": -0.357, "structure_is_from": "the Materials Project"}], "energy_above_that_mixture_meV_per_atom": -14}, "notes_on_the_results": {"notes": ["The relaxed crystal is itself among the listed phases, one built by analogy with a form of Mg₄Pd₇Ge₆.", "No lower state came from starting with parallel spins.", "It has no gap, as the valence and conduction bands overlap, by at least 0.53 eV."]}, "run_times": {"relaxation_and_ground_state": ["The learned potential PET-OMat, first guess at the structure, which DFT may not use (17 atoms): 10 s on 4 vCPUs (AMD EPYC).", "r²SCAN single point, 5 runs (17 atoms): from 12 s (6×6×6 k-mesh, light settings) to 21 s (8×8×8 k-mesh) on 4 vCPUs (AMD EPYC), summing to 89 s.", "r²SCAN relaxation (17 atoms, 6×6×6 k-mesh, 5 steps): 8 s on 16 vCPUs (AMD EPYC).", "r²SCAN single point with band energies, 2 runs (17 atoms, 6×6×6 k-mesh): 10 s (bands at 50 k-points) and 14 s (bands at 132 k-points) on 16 vCPUs (AMD EPYC).", "r²SCAN single point with band energies, 2 runs (17 atoms, 6×6×6 k-mesh): 18 s (bands at 23 k-points) and 20 s (bands at 21 k-points) on 4 vCPUs (AMD EPYC).", "Together these used 18 vCPU-minutes."]}}